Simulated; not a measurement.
{"formula": "Ba3WO6", "space_group": "P-1", "property": "second-order optical susceptibility", "method": {"name": "the symmetry of the structure as r²SCAN relaxed it, within 0.03 Å", "program": "dft", "known_error": "It is exact for that structure, but the relaxation can lose a weak distortion, and can't find one that the starting structure's symmetry forbids."}, "notes": ["The values leave out spin–orbit coupling.", "The remaining notes are on the crystal's structure and ground state.", "In a wide-gap oxide of Ti, V, Nb, Ta, Mo or W, the gap in r²SCAN is typically 0 to 15% below the measured edge of absorption, by our tests."], "structure": {"cell": {"a": 6.063, "b": 6.54, "c": 8.786, "alpha": 93.57, "beta": 90.07, "gamma": 90.28}, "sites": [["Ba", "2i", 0.2461, 0.2056, 0.2422], ["Ba", "2i", 0.2461, 0.7226, 0.4989], ["Ba", "2i", 0.2488, 0.6782, 0.0348], ["W", "2i", 0.2541, 0.2776, 0.7358], ["O", "2i", 0.0042, 0.4679, 0.7291], ["O", "2i", 0.069, 0.0519, 0.6858], ["O", "2i", 0.1975, 0.2668, 0.9531], ["O", "2i", 0.3074, 0.3223, 0.5255], ["O", "2i", 0.4427, 0.5228, 0.7912], ["O", "2i", 0.4832, 0.8803, 0.2571]], "relaxed_in": "r²SCAN", "starting_structure": "a calculated one from the Materials Project"}, "values": {"powder_d_pm_per_V": 0.0, "largest_d_with_pump_and_harmonic_polarised_alike_pm_per_V": 0.0}, "ground_state": {"method": "r²SCAN", "program": "dft", "energy_above_hull_meV_per_atom": 37, "magnetic_order": "none"}, "notes_on_the_results": {"notes": ["It is zero, since the crystal has an inversion centre.", "The remaining notes are on the crystal's structure and ground state.", "The crystal's relaxation began in space group P1 with 20 atoms in the primitive cell, and ended within 0.03 Å of the higher symmetry of space group P-1.", "The crystal lies 37 meV per atom above another structure of this formula, one built by analogy with a form of Sr₃WO₆, in space group P1."]}}